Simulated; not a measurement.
{"formula": "CoAl2", "space_group": "P-62m", "property": "relaxed structure and formation energy", "method": {"name": "r²SCAN", "program": "dft", "known_error": "On alloys and other crystals with few anions or none in our tests, it missed measured formation enthalpies by 0.05 eV per atom and volumes by 1.5% on average. Its competing phases and elements may have used any of our builds. Put on one zero, their energies agreed within 0.13 meV per atom in nine of ten, but about one magnetic run in fifty ended in another state."}, "notes": ["A learned potential took the relaxation's first steps, and DFT finished it. No distortion of lower symmetry was looked for, except any that an order of spins or orbitals brings, so the crystal may be unstable against one.", "The hull is built from a list of measured and predicted phases of these elements, in the same method. Most of those were relaxed by a learned potential and then loosely by DFT, which in a few left the potential's cell as it was.", "In our tests the cohesive energies of 22 transition metals missed by 0.4 eV per atom on average, and a compound carries its elements' errors in proportion.", "The states at the Fermi level are averaged over about 0.1 eV.", "A label such as Co1 counts that element's sites, in the structure's order.", "The formation energy is relative to ferromagnetic fcc Co (lower in r²SCAN than its usual form) and fcc Al.", "r²SCAN puts the magnetic metals Cr, Fe and Co too low in energy beside many of their compounds, so one that has been made can seem unstable, most of all where that element is among its competing phases. In our tests, the formation energies of CoSb, Co₂P, Zr₂Co, HfCo₂, FeGe, FeSi and Cr₃Si lay about 0.1 to 0.2 eV per atom above measured ones, but those of Pt's alloys with Cr or Fe (CrPt₃, FePt, FePt₃ and Fe₃Pt) lay about as far below."], "caution": "Some of these results are doubtful; see the notes after them.", "values": {"formation_energy_eV_per_atom": -0.331, "energy_above_hull_meV_per_atom": 106, "cohesive_energy_eV_per_atom": 4.3, "band_gap_eV": 0.0, "states_at_fermi_level_per_eV_per_atom": 0.31, "unenhanced_sommerfeld_coefficient_mJ_per_K2_per_mol_of_atoms": 0.74, "density_g_per_cm3": 4.9, "volume_Å3_per_atom": 12.75, "magnetic_order": "none", "dimensions_of_bonding": 3, "is_polar": false, "nearest_neighbours_Å": {"Co–Al": 2.38}, "neighbours": {"Co1": "9 Al (6 at 2.38 and 3 at 2.60 Å) and 2 Co at 2.81 Å", "Co2": "9 Al (3 at 2.49 and 6 at 2.57 Å) and 2 Co at 2.81 Å", "Al1": "5 Co (4 at 2.57 and 1 at 2.60 Å) and 8 Al (4 at 2.72, 2 at 2.73 and 2 at 2.81 Å)", "Al2": "4 Co (2 at 2.38 and 2 at 2.49 Å) and 8 Al (4 at 2.72, 2 at 2.73 and 2 at 2.81 Å) [anticuboctahedron]"}, "lowest_mixture_of_other_formulas": [{"formula": "Co2Al5", "space_group": "P6_3/mmc", "share_of_atoms": 0.778, "formation_energy_eV_per_atom": -0.408, "structure_is_from": "the Materials Project"}, {"formula": "CoAl", "space_group": "Pm-3m", "share_of_atoms": 0.222, "formation_energy_eV_per_atom": -0.537, "structure_is_from": "the Materials Project"}], "energy_above_that_mixture_meV_per_atom": 106}, "structure": {"cell": {"a": 6.863, "c": 2.813}, "sites": [["Co", "1a", 0, 0, 0], ["Co", "2d", "1/3", "2/3", 0.5], ["Al", "3f", 0.3782, 0, 0], ["Al", "3g", 0.7196, 0, 0.5]], "relaxed_in": "r²SCAN", "before_relaxation": {"source": "a calculated one from the Alexandria database", "space_group": "P-62m", "cell": {"a": 6.904, "c": 2.862}, "sites": [["Co", "1a", 0, 0, 0], ["Co", "2d", "1/3", "2/3", 0.5], ["Al", "3f", 0.3784, 0, 0], ["Al", "3g", 0.7197, 0, 0.5]]}}, "notes_on_the_results": {"notes": ["Another structure of this formula, one from Alexandria in space group Fd-3m, lies 60 meV per atom below the crystal. That structure has a formation energy of −0.391 eV per atom and 13.0 Å³ per atom, and is listed with 24 atoms in its primitive cell. On its own mesh of k-points, that structure's gap is zero in r²SCAN.", "No lower state came from starting with parallel or opposed spins."]}, "run_times": {"relaxation_and_ground_state": ["The learned potential PET-OMat, first guess at the structure, which DFT may not use (9 atoms): 12 s on 4 vCPUs (AMD EPYC).", "r²SCAN single point, 9 runs (9 atoms): from 14 s (325 k-points, light settings) to 29 s (325 k-points, spin-polarised, light settings) on 4 vCPUs (Intel Xeon), summing to 3.3 min.", "r²SCAN single point, 3 runs (18 atoms, spin-polarised, light settings): from 6 s (175 k-points) to 15 s (234 k-points) on 16 vCPUs, summing to 28 s.", "r²SCAN relaxation (9 atoms, 468 k-points, 5 steps): 31 s on 4 vCPUs (Intel Xeon).", "r²SCAN relaxation (9 atoms, 882 k-points, 4 steps): 8 s on 16 vCPUs (AMD EPYC).", "r²SCAN single point with band energies (9 atoms, 504 k-points, bands at 186 k-points): 39 s on 4 vCPUs (Intel Xeon).", "Together these used 28 vCPU-minutes."]}}